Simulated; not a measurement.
{"material": "amorphous Hf₀.₆La₀.₄O₁.₅₄N₀.₁₇ on 4H-SiC", "family": "amorphous insulators on GaN and silicon carbide", "design": {"channel": "4H-SiC", "host": "Hf", "guest": "La", "share": 0.4, "nitrogen": 0.1}, "what": "one periodic stack of amorphous Hf₀.₆La₀.₄O₁.₅₄N₀.₁₇ and 4H-SiC(0001), with two interfaces", "formula": "Hf20La13C120H24N7O61Si120", "method": "Quenched from the melt with the learned potential PET-MAD, and partly relaxed in r²SCAN with the channel's inner planes held. The barriers use this stack's line-up, HSE06 edges for the channel, and dielectric-dependent PBE0 edges for the vibrating glass. The channel is two mirrored halves, whose backs are capped with hydrogen and face each other across a gap.", "check_against_measurements": {"summary": "Barriers for holes were compared with 18 photoemission values from three groups, mostly of simple oxides on GaN. A change of insulator within one group's values was 0.63 eV off, against 1.03 eV for predicting no change, but among the metal oxides alone it was hardly better than predicting no change. Barriers for electrons failed the same check (1.6 eV off, no better than no change), and oxynitrides, the interface's own dipole and the other properties are unchecked.", "properties": {"barrier for holes": {"bar": "missed, with an error in a change of 0.63 eV, where 0.5 was allowed and predicting no change gives 1.03", "least_change_taken_as_resolved": "0.65 eV"}}, "failed": {"barrier for electrons": "an error in a change of 1.63 eV, against a bar of 0.50 and 1.60 for predicting no change"}}, "known_limit": "Against 12 measured cases on GaN and SiC, ten of this method's conduction edges were within about 0.8 eV, as often high as low. MgO's was about 3 eV too low, and that of an oxide of Al and Ti 1.5 eV too high. So a change in the barrier for electrons between insulators was no better than predicting none.", "caveats": ["By our own rule, a cell is partly crystallised if its cations' strongest Bragg peak is over half a perfect crystal's. Glassy ones have 0.15 to 0.4 of it, and some lie between.", "The hybrid's gaps of these glasses can miss those of real films by about 2 eV either way. Silica's is 9.9 eV against a measured 8.9 (Afanas'ev and Stesmans, 2000), and MgO's barriers on GaN are 2.3 eV for holes and 0.1 for electrons, against a measured 1.2 and 2.8 (Supardan and colleagues, 2019)."], "against_photoemission": "This very pair wasn't compared. In the check's HfO₂ on 4H-SiC, the insulator's conduction edge over the channel's valence edge is 0.23 eV above one group's measured value, and the barrier for holes is 0.57 eV above one group's measured value. Nitrogen moves the valence edge, and this design may miss by another amount.", "quench_ps": 13.8, "partly_crystallised": false, "strongest_bragg_peak_of_the_cations": 0.264, "barriers_ev": {"electrons": -0.032, "holes": 1.736}, "r2scan_gap_at_one_k_point_ev": 2.458, "largest_force_left_ev_angstrom": 0.119, "structure_from_learned_potential": {"lattice_angstrom": [[9.228, 5.328, 0.0], [-9.228, 5.328, 0.0], [0.0, 0.0, 44.45]], "sites_fractional": [["Si", 0.0006, 0.5043, 0.6162], ["Si", 0.1668, 0.8406, 0.6159], ["Si", 0.9949, 0.0035, 0.6177], ["Si", 0.1649, 0.3359, 0.6179], ["Si", 0.3303, 0.669, 0.6168], ["Si", 0.3374, 0.171, 0.6158], ["Si", 0.5006, 0.507, 0.6165], ["Si", 0.6662, 0.8374, 0.6166], ["Si", 0.5031, 0.0044, 0.6162], ["Si", 0.6674, 0.3392, 0.617], ["Si", 0.8339, 0.671, 0.6171], ["Si", 0.8331, 0.1749, 0.6155], ["C", 0.1666, 0.6717, 0.6026], ["C", 0.3352, 0.0033, 0.6021], ["C", 0.1665, 0.1693, 0.6038], ["C", 0.3318, 0.5025, 0.6031], ["C", 0.4984, 0.8345, 0.6028], ["C", 0.5007, 0.3399, 0.6023], ["C", 0.6676, 0.6714, 0.6025], ["C", 0.831, 0.0042, 0.6025], ["C", 0.6659, 0.1719, 0.6017], ["C", 0.8348, 0.5041, 0.6025], ["C", 0.999, 0.8386, 0.6026], ["C", 0.0024, 0.339, 0.6022], ["Si", 0.1666, 0.6675, 0.5599], ["Si", 0.3337, 0.0005, 0.5598], ["Si", 0.1664, 0.1671, 0.5605], ["Si", 0.3329, 0.5001, 0.5602], ["Si", 0.4997, 0.8334, 0.5601], ["Si", 0.5002, 0.3347, 0.5599], ["Si", 0.6669, 0.6674, 0.56], ["Si", 0.8328, 0.0003, 0.56], ["Si", 0.6664, 0.1676, 0.5598], ["Si", 0.8336, 0.5005, 0.5601], ["Si", 0.9996, 0.8343, 0.5601], ["Si", 0.0005, 0.3345, 0.5599], ["C", 0.1667, 0.5, 0.5458], ["C", 0.3333, 0.8333, 0.5458], ["C", 0.1667, 1.0, 0.5458], ["C", 0.3333, 0.3333, 0.5458], ["C", 0.5, 0.6667, 0.5458], ["C", 0.5, 0.1667, 0.5458], ["C", 0.6667, 0.5, 0.5458], ["C", 0.8333, 0.8333, 0.5458], ["C", 0.6667, 1.0, 0.5458], ["C", 0.8333, 0.3333, 0.5458], ["C", 0.0, 0.6667, 0.5458], ["C", 0.0, 0.1667, 0.5458], ["Si", 0.1667, 0.5, 0.5032], ["Si", 0.3333, 0.8333, 0.5032], ["Si", 0.1667, 1.0, 0.5032], ["Si", 0.3333, 0.3333, 0.5032], ["Si", 0.5, 0.6667, 0.5032], ["Si", 0.5, 0.1667, 0.5032], ["Si", 0.6667, 0.5, 0.5032], ["Si", 0.8333, 0.8333, 0.5032], ["Si", 0.6667, 1.0, 0.5032], ["Si", 0.8333, 0.3333, 0.5032], ["Si", 0.0, 0.6667, 0.5032], ["Si", 0.0, 0.1667, 0.5032], ["C", 0.1667, 0.6667, 0.489], ["C", 0.3333, 0.0, 0.489], ["C", 0.1667, 0.1667, 0.489], ["C", 0.3333, 0.5, 0.489], ["C", 0.5, 0.8333, 0.489], ["C", 0.5, 0.3333, 0.489], ["C", 0.6667, 0.6667, 0.489], ["C", 0.8333, 0.0, 0.489], ["C", 0.6667, 0.1667, 0.489], ["C", 0.8333, 0.5, 0.489], ["C", 0.0, 0.8333, 0.489], ["C", 0.0, 0.3333, 0.489], ["Si", 0.1667, 0.6667, 0.4466], ["Si", 0.3333, 0.0, 0.4466], ["Si", 0.1667, 0.1667, 0.4466], ["Si", 0.3333, 0.5, 0.4466], ["Si", 0.5, 0.8333, 0.4466], ["Si", 0.5, 0.3333, 0.4466], ["Si", 0.6667, 0.6667, 0.4466], ["Si", 0.8333, 0.0, 0.4466], ["Si", 0.6667, 0.1667, 0.4466], ["Si", 0.8333, 0.5, 0.4466], ["Si", 0.0, 0.8333, 0.4466], ["Si", 0.0, 0.3333, 0.4466], ["C", 1.0, 0.5, 0.4325], ["C", 0.1667, 0.8333, 0.4325], ["C", 0.0, 0.0, 0.4325], ["C", 0.1667, 0.3333, 0.4325], ["C", 0.3333, 0.6667, 0.4325], ["C", 0.3333, 0.1667, 0.4325], ["C", 0.5, 0.5, 0.4325], ["C", 0.6667, 0.8333, 0.4325], ["C", 0.5, 1.0, 0.4325], ["C", 0.6667, 0.3333, 0.4325], ["C", 0.8333, 0.6667, 0.4325], ["C", 0.8333, 0.1667, 0.4325], ["Si", 1.0, 0.5, 0.3899], ["Si", 0.1667, 0.8333, 0.3899], ["Si", 0.0, 0.0, 0.3899], ["Si", 0.1667, 0.3333, 0.3899], ["Si", 0.3333, 0.6667, 0.3899], ["Si", 0.3333, 0.1667, 0.3899], ["Si", 0.5, 0.5, 0.3899], ["Si", 0.6667, 0.8333, 0.3899], ["Si", 0.5, 1.0, 0.3899], ["Si", 0.6667, 0.3333, 0.3899], ["Si", 0.8333, 0.6667, 0.3899], ["Si", 0.8333, 0.1667, 0.3899], ["C", 0.1667, 0.6667, 0.3758], ["C", 0.3333, 0.0, 0.3758], ["C", 0.1667, 0.1667, 0.3758], ["C", 0.3333, 0.5, 0.3758], ["C", 0.5, 0.8333, 0.3758], ["C", 0.5, 0.3333, 0.3758], ["C", 0.6667, 0.6667, 0.3758], ["C", 0.8333, 0.0, 0.3758], ["C", 0.6667, 0.1667, 0.3758], ["C", 0.8333, 0.5, 0.3758], ["C", 0.0, 0.8333, 0.3758], ["C", 0.0, 0.3333, 0.3758], ["H", 0.1667, 0.6667, 0.3517], ["H", 0.3333, 0.0, 0.3517], ["H", 0.1667, 0.1667, 0.3517], ["H", 0.3333, 0.5, 0.3517], ["H", 0.5, 0.8333, 0.3517], ["H", 0.5, 0.3333, 0.3517], ["H", 0.6667, 0.6667, 0.3517], ["H", 0.8333, 0.0, 0.3517], ["H", 0.6667, 0.1667, 0.3517], ["H", 0.8333, 0.5, 0.3517], ["H", 0.0, 0.8333, 0.3517], ["H", 0.0, 0.3333, 0.3517], ["Si", 0.9982, 0.4971, 0.9997], ["Si", 0.165, 0.8291, 0.9989], ["Si", 0.9978, 0.9969, 0.9987], ["Si", 0.1616, 0.3273, 0.9984], ["Si", 0.3318, 0.6576, 0.9991], ["Si", 0.3326, 0.1643, 0.9988], ["Si", 0.5019, 0.4975, 0.0009], ["Si", 0.6636, 0.8306, 0.0007], ["Si", 0.4981, 0.9963, 0.9995], ["Si", 0.667, 0.3355, 0.0014], ["Si", 0.8312, 0.6638, 0.9998], ["Si", 0.8331, 0.1645, 0.9992], ["C", 0.1669, 0.6642, 0.013], ["C", 0.3312, 0.9968, 0.013], ["C", 0.1646, 0.163, 0.0128], ["C", 0.3301, 0.4928, 0.0136], ["C", 0.4961, 0.8291, 0.0137], ["C", 0.4971, 0.3287, 0.0145], ["C", 0.6665, 0.6658, 0.0148], ["C", 0.8332, 0.9985, 0.0135], ["C", 0.6658, 0.164, 0.0134], ["C", 0.8345, 0.5002, 0.0148], ["C", 0.0004, 0.8324, 0.0132], ["C", 0.9986, 0.3308, 0.0135], ["Si", 0.1668, 0.6665, 0.0562], ["Si", 0.3328, 0.9994, 0.0562], ["Si", 0.1664, 0.1662, 0.0561], ["Si", 0.3323, 0.4985, 0.0563], ["Si", 0.499, 0.8324, 0.0564], ["Si", 0.499, 0.3322, 0.0568], ["Si", 0.6668, 0.6666, 0.0568], ["Si", 0.8337, 0.9999, 0.0564], ["Si", 0.6666, 0.166, 0.0563], ["Si", 0.8338, 0.5003, 0.0569], ["Si", 0.0003, 0.8335, 0.0562], ["Si", 0.9998, 0.333, 0.0563], ["C", 0.1667, 0.5, 0.0707], ["C", 0.3333, 0.8333, 0.0707], ["C", 0.1667, 1.0, 0.0707], ["C", 0.3333, 0.3333, 0.0707], ["C", 0.5, 0.6667, 0.0707], ["C", 0.5, 0.1667, 0.0707], ["C", 0.6667, 0.5, 0.0707], ["C", 0.8333, 0.8333, 0.0707], ["C", 0.6667, 1.0, 0.0707], ["C", 0.8333, 0.3333, 0.0707], ["C", 0.0, 0.6667, 0.0707], ["C", 0.0, 0.1667, 0.0707], ["Si", 0.1667, 0.5, 0.1133], ["Si", 0.3333, 0.8333, 0.1133], ["Si", 0.1667, 1.0, 0.1133], ["Si", 0.3333, 0.3333, 0.1133], ["Si", 0.5, 0.6667, 0.1133], ["Si", 0.5, 0.1667, 0.1133], ["Si", 0.6667, 0.5, 0.1133], ["Si", 0.8333, 0.8333, 0.1133], ["Si", 0.6667, 1.0, 0.1133], ["Si", 0.8333, 0.3333, 0.1133], ["Si", 0.0, 0.6667, 0.1133], ["Si", 0.0, 0.1667, 0.1133], ["C", 0.1667, 0.6667, 0.1275], ["C", 0.3333, 0.0, 0.1275], ["C", 0.1667, 0.1667, 0.1275], ["C", 0.3333, 0.5, 0.1275], ["C", 0.5, 0.8333, 0.1275], ["C", 0.5, 0.3333, 0.1275], ["C", 0.6667, 0.6667, 0.1275], ["C", 0.8333, 0.0, 0.1275], ["C", 0.6667, 0.1667, 0.1275], ["C", 0.8333, 0.5, 0.1275], ["C", 0.0, 0.8333, 0.1275], ["C", 0.0, 0.3333, 0.1275], ["Si", 0.1667, 0.6667, 0.1699], ["Si", 0.3333, 0.0, 0.1699], ["Si", 0.1667, 0.1667, 0.1699], ["Si", 0.3333, 0.5, 0.1699], ["Si", 0.5, 0.8333, 0.1699], ["Si", 0.5, 0.3333, 0.1699], ["Si", 0.6667, 0.6667, 0.1699], ["Si", 0.8333, 0.0, 0.1699], ["Si", 0.6667, 0.1667, 0.1699], ["Si", 0.8333, 0.5, 0.1699], ["Si", 0.0, 0.8333, 0.1699], ["Si", 0.0, 0.3333, 0.1699], ["C", 1.0, 0.5, 0.184], ["C", 0.1667, 0.8333, 0.184], ["C", 0.0, 0.0, 0.184], ["C", 0.1667, 0.3333, 0.184], ["C", 0.3333, 0.6667, 0.184], ["C", 0.3333, 0.1667, 0.184], ["C", 0.5, 0.5, 0.184], ["C", 0.6667, 0.8333, 0.184], ["C", 0.5, 1.0, 0.184], ["C", 0.6667, 0.3333, 0.184], ["C", 0.8333, 0.6667, 0.184], ["C", 0.8333, 0.1667, 0.184], ["Si", 1.0, 0.5, 0.2266], ["Si", 0.1667, 0.8333, 0.2266], ["Si", 0.0, 0.0, 0.2266], ["Si", 0.1667, 0.3333, 0.2266], ["Si", 0.3333, 0.6667, 0.2266], ["Si", 0.3333, 0.1667, 0.2266], ["Si", 0.5, 0.5, 0.2266], ["Si", 0.6667, 0.8333, 0.2266], ["Si", 0.5, 1.0, 0.2266], ["Si", 0.6667, 0.3333, 0.2266], ["Si", 0.8333, 0.6667, 0.2266], ["Si", 0.8333, 0.1667, 0.2266], ["C", 0.1667, 0.6667, 0.2408], ["C", 0.3333, 0.0, 0.2408], ["C", 0.1667, 0.1667, 0.2408], ["C", 0.3333, 0.5, 0.2408], ["C", 0.5, 0.8333, 0.2408], ["C", 0.5, 0.3333, 0.2408], ["C", 0.6667, 0.6667, 0.2408], ["C", 0.8333, 0.0, 0.2408], ["C", 0.6667, 0.1667, 0.2408], ["C", 0.8333, 0.5, 0.2408], ["C", 0.0, 0.8333, 0.2408], ["C", 0.0, 0.3333, 0.2408], ["H", 0.1667, 0.6667, 0.2648], ["H", 0.3333, 0.0, 0.2648], ["H", 0.1667, 0.1667, 0.2648], ["H", 0.3333, 0.5, 0.2648], ["H", 0.5, 0.8333, 0.2648], ["H", 0.5, 0.3333, 0.2648], ["H", 0.6667, 0.6667, 0.2648], ["H", 0.8333, 0.0, 0.2648], ["H", 0.6667, 0.1667, 0.2648], ["H", 0.8333, 0.5, 0.2648], ["H", 0.0, 0.8333, 0.2648], ["H", 0.0, 0.3333, 0.2648], ["O", 0.6343, 0.7009, 0.841], ["O", 0.5107, 0.4967, 0.9649], ["O", 0.8144, 0.4718, 0.9059], ["O", 0.3675, 0.1647, 0.8307], ["La", 0.2161, 0.5952, 0.8017], ["O", 0.1364, 0.1327, 0.9085], ["O", 0.8382, 0.1662, 0.9617], ["Hf", 0.124, 0.4621, 0.6862], ["O", 0.1049, 0.9504, 0.8415], ["O", 0.667, 0.18, 0.7134], ["La", 0.3611, 0.4456, 0.9289], ["O", 0.5141, 0.0118, 0.653], ["O", 0.3027, 0.1085, 0.7719], ["O", 0.1579, 0.3417, 0.655], ["La", 0.7997, 0.143, 0.8036], ["O", 0.9883, 0.4113, 0.8213], ["O", 0.2495, 0.8057, 0.8365], ["Hf", 0.677, 0.8591, 0.8774], ["O", 0.5337, 0.9145, 0.888], ["O", 0.6873, 0.2879, 0.7722], ["N", 0.0437, 0.8682, 0.7787], ["La", 0.6612, 0.5215, 0.874], ["O", 0.8479, 0.2239, 0.9032], ["O", 0.78, 0.996, 0.8417], ["O", 0.9983, 0.5006, 0.9627], ["O", 0.3159, 0.5225, 0.7066], ["N", 0.656, 0.345, 0.655], ["O", 0.8387, 0.9747, 0.9074], ["O", 0.9893, 0.8117, 0.9092], ["O", 0.2505, 0.7992, 0.7711], ["Hf", 0.6649, 0.5064, 0.6799], ["O", 0.3572, 0.0247, 0.7079], ["O", 0.7209, 0.7049, 0.7804], ["O", 0.0389, 0.832, 0.7127], ["O", 0.1149, 0.6273, 0.7103], ["Hf", 0.5195, 0.1625, 0.6804], ["O", 0.4878, 0.3295, 0.705], ["O", 0.5928, 0.6186, 0.7135], ["N", 0.8326, 0.6642, 0.6555], ["La", 0.8036, 0.056, 0.6897], ["Hf", 0.5234, 0.571, 0.8036], ["La", 0.2248, 0.2341, 0.8597], ["La", 0.4729, 0.9783, 0.7462], ["O", 0.4289, 0.3523, 0.8855], ["La", 0.4921, 0.0586, 0.8552], ["O", 0.4746, 0.0389, 0.801], ["O", 0.3309, 0.6412, 0.9622], ["O", 0.9637, 0.3224, 0.7135], ["Hf", 0.8332, 0.4679, 0.8101], ["O", 0.1461, 0.312, 0.9609], ["N", 0.9511, 0.5292, 0.7692], ["O", 0.655, 0.8352, 0.6541], ["Hf", 0.9562, 0.6199, 0.935], ["O", 0.5653, 0.8535, 0.7122], ["O", 0.3263, 0.48, 0.8237], ["O", 0.1957, 0.2274, 0.7296], ["O", 0.8812, 0.9588, 0.7343], ["Hf", 0.1243, 0.8178, 0.8735], ["O", 0.4958, 0.9952, 0.9621], ["La", 0.8775, 0.8487, 0.8186], ["O", 0.6723, 0.3483, 0.9652], ["O", 0.0038, 0.1117, 0.7938], ["Hf", 0.1779, 0.004, 0.9327], ["O", 0.8239, 0.5276, 0.71], ["O", 0.1623, 0.8261, 0.9602], ["O", 0.9944, 0.9953, 0.9602], ["Hf", 0.3938, 0.4089, 0.73], ["Hf", 0.2335, 0.9469, 0.8045], ["O", 0.0165, 0.5195, 0.6541], ["La", 0.6638, 0.2009, 0.9329], ["N", 0.836, 0.6693, 0.9615], ["Hf", 0.4971, 0.2506, 0.7939], ["Hf", 0.9864, 0.1825, 0.927], ["La", 0.361, 0.8076, 0.9279], ["Hf", 0.0085, 0.6904, 0.6792], ["O", 0.3248, 0.6598, 0.6545], ["O", 0.6698, 0.9629, 0.7689], ["O", 0.1595, 0.8443, 0.653], ["La", 0.9762, 0.4231, 0.8757], ["O", 0.1227, 0.6559, 0.8996], ["O", 0.4546, 0.6582, 0.7707], ["O", 0.3509, 0.1648, 0.6525], ["O", 0.8372, 0.1903, 0.6515], ["O", 0.5092, 0.5301, 0.6542], ["Hf", 0.6662, 0.7964, 0.748], ["Hf", 0.0625, 0.7261, 0.7489], ["O", 0.9833, 0.0081, 0.6544], ["O", 0.9096, 0.6275, 0.841], ["Hf", 0.0702, 0.0562, 0.7589], ["O", 0.1312, 0.3582, 0.897], ["N", 0.6335, 0.6844, 0.9043], ["La", 0.1716, 0.0626, 0.6875], ["O", 0.6631, 0.8342, 0.964], ["O", 0.6239, 0.4511, 0.816], ["Hf", 0.7865, 0.8007, 0.9364], ["O", 0.3231, 0.1528, 0.9612], ["Hf", 0.8272, 0.3757, 0.7344], ["O", 0.7067, 0.2731, 0.8355], ["O", 0.4574, 0.3994, 0.7716], ["N", 0.2919, 0.9732, 0.8971], ["Hf", 0.4918, 0.6912, 0.6817]]}, "structure_after_r2scan": {"lattice_angstrom": [[9.228, 5.328, 0.0], [-9.228, 5.328, 0.0], [0.0, 0.0, 44.45]], "sites_fractional": [["Si", 0.0014, 0.5031, 0.6162], ["Si", 0.1669, 0.8393, 0.6159], ["Si", 0.9957, 0.0028, 0.6178], ["Si", 0.1656, 0.3344, 0.6178], ["Si", 0.331, 0.6679, 0.617], ["Si", 0.3384, 0.1696, 0.6159], ["Si", 0.501, 0.5058, 0.6165], ["Si", 0.6664, 0.836, 0.6167], ["Si", 0.5035, 0.0029, 0.6161], ["Si", 0.6678, 0.3377, 0.617], ["Si", 0.8347, 0.6698, 0.6173], ["Si", 0.8332, 0.1737, 0.6157], ["C", 0.1672, 0.6709, 0.6028], ["C", 0.3355, 0.0019, 0.6022], ["C", 0.1674, 0.1682, 0.604], ["C", 0.3323, 0.5017, 0.6033], ["C", 0.4988, 0.8334, 0.6029], ["C", 0.5009, 0.339, 0.6025], ["C", 0.6682, 0.6705, 0.6027], ["C", 0.8315, 0.0034, 0.6028], ["C", 0.6664, 0.1706, 0.6017], ["C", 0.8355, 0.5031, 0.6026], ["C", 0.9994, 0.8379, 0.6027], ["C", 0.0026, 0.3377, 0.6023], ["Si", 0.1668, 0.6674, 0.56], ["Si", 0.3337, 0.0001, 0.5598], ["Si", 0.1666, 0.1668, 0.5605], ["Si", 0.333, 0.4999, 0.5602], ["Si", 0.4996, 0.8331, 0.5601], ["Si", 0.5002, 0.3345, 0.56], ["Si", 0.6672, 0.6673, 0.5601], ["Si", 0.8328, 0.0001, 0.5601], ["Si", 0.6666, 0.1675, 0.5598], ["Si", 0.8337, 0.5002, 0.5602], ["Si", 0.9995, 0.8341, 0.5602], ["Si", 0.0005, 0.3342, 0.5599], ["C", 0.1667, 0.5, 0.5458], ["C", 0.3333, 0.8333, 0.5458], ["C", 0.1667, 1.0, 0.5458], ["C", 0.3333, 0.3333, 0.5458], ["C", 0.5, 0.6667, 0.5458], ["C", 0.5, 0.1667, 0.5458], ["C", 0.6667, 0.5, 0.5458], ["C", 0.8333, 0.8333, 0.5458], ["C", 0.6667, 1.0, 0.5458], ["C", 0.8333, 0.3333, 0.5458], ["C", 0.0, 0.6667, 0.5458], ["C", 0.0, 0.1667, 0.5458], ["Si", 0.1667, 0.5, 0.5032], ["Si", 0.3333, 0.8333, 0.5032], ["Si", 0.1667, 1.0, 0.5032], ["Si", 0.3333, 0.3333, 0.5032], ["Si", 0.5, 0.6667, 0.5032], ["Si", 0.5, 0.1667, 0.5032], ["Si", 0.6667, 0.5, 0.5032], ["Si", 0.8333, 0.8333, 0.5032], ["Si", 0.6667, 1.0, 0.5032], ["Si", 0.8333, 0.3333, 0.5032], ["Si", 0.0, 0.6667, 0.5032], ["Si", 0.0, 0.1667, 0.5032], ["C", 0.1667, 0.6667, 0.489], ["C", 0.3333, 0.0, 0.489], ["C", 0.1667, 0.1667, 0.489], ["C", 0.3333, 0.5, 0.489], ["C", 0.5, 0.8333, 0.489], ["C", 0.5, 0.3333, 0.489], ["C", 0.6667, 0.6667, 0.489], ["C", 0.8333, 0.0, 0.489], ["C", 0.6667, 0.1667, 0.489], ["C", 0.8333, 0.5, 0.489], ["C", 0.0, 0.8333, 0.489], ["C", 0.0, 0.3333, 0.489], ["Si", 0.1667, 0.6667, 0.4466], ["Si", 0.3333, 0.0, 0.4466], ["Si", 0.1667, 0.1667, 0.4466], ["Si", 0.3333, 0.5, 0.4466], ["Si", 0.5, 0.8333, 0.4466], ["Si", 0.5, 0.3333, 0.4466], ["Si", 0.6667, 0.6667, 0.4466], ["Si", 0.8333, 0.0, 0.4466], ["Si", 0.6667, 0.1667, 0.4466], ["Si", 0.8333, 0.5, 0.4466], ["Si", 0.0, 0.8333, 0.4466], ["Si", 0.0, 0.3333, 0.4466], ["C", 1.0, 0.5, 0.4325], ["C", 0.1667, 0.8333, 0.4325], ["C", 0.0, 0.0, 0.4325], ["C", 0.1667, 0.3333, 0.4325], ["C", 0.3333, 0.6667, 0.4325], ["C", 0.3333, 0.1667, 0.4325], ["C", 0.5, 0.5, 0.4325], ["C", 0.6667, 0.8333, 0.4325], ["C", 0.5, 1.0, 0.4325], ["C", 0.6667, 0.3333, 0.4325], ["C", 0.8333, 0.6667, 0.4325], ["C", 0.8333, 0.1667, 0.4325], ["Si", 1.0, 0.5, 0.3899], ["Si", 0.1667, 0.8333, 0.3899], ["Si", 0.0, 0.0, 0.3899], ["Si", 0.1667, 0.3333, 0.3899], ["Si", 0.3333, 0.6667, 0.3899], ["Si", 0.3333, 0.1667, 0.3899], ["Si", 0.5, 0.5, 0.3899], ["Si", 0.6667, 0.8333, 0.3899], ["Si", 0.5, 1.0, 0.3899], ["Si", 0.6667, 0.3333, 0.3899], ["Si", 0.8333, 0.6667, 0.3899], ["Si", 0.8333, 0.1667, 0.3899], ["C", 0.1667, 0.6667, 0.3758], ["C", 0.3333, 0.0, 0.3758], ["C", 0.1667, 0.1667, 0.3758], ["C", 0.3333, 0.5, 0.3758], ["C", 0.5, 0.8333, 0.3758], ["C", 0.5, 0.3333, 0.3758], ["C", 0.6667, 0.6667, 0.3758], ["C", 0.8333, 0.0, 0.3758], ["C", 0.6667, 0.1667, 0.3758], ["C", 0.8333, 0.5, 0.3758], ["C", 0.0, 0.8333, 0.3758], ["C", 0.0, 0.3333, 0.3758], ["H", 0.1667, 0.6667, 0.3517], ["H", 0.3333, 0.0, 0.3517], ["H", 0.1667, 0.1667, 0.3517], ["H", 0.3333, 0.5, 0.3517], ["H", 0.5, 0.8333, 0.3517], ["H", 0.5, 0.3333, 0.3517], ["H", 0.6667, 0.6667, 0.3517], ["H", 0.8333, 0.0, 0.3517], ["H", 0.6667, 0.1667, 0.3517], ["H", 0.8333, 0.5, 0.3517], ["H", 0.0, 0.8333, 0.3517], ["H", 0.0, 0.3333, 0.3517], ["Si", 0.9983, 0.4961, 0.0002], ["Si", 0.1653, 0.8278, 0.9993], ["Si", 0.998, 0.9959, 0.999], ["Si", 0.1617, 0.3264, 0.9987], ["Si", 0.3319, 0.6569, 0.9995], ["Si", 0.3327, 0.1634, 0.9993], ["Si", 0.5016, 0.4966, 0.0012], ["Si", 0.6638, 0.8294, 0.0009], ["Si", 0.4981, 0.9953, 0.9996], ["Si", 0.6668, 0.3342, 0.0015], ["Si", 0.8314, 0.6624, 0.0], ["Si", 0.8333, 0.1634, 0.9995], ["C", 0.167, 0.6632, 0.0133], ["C", 0.3316, 0.996, 0.0132], ["C", 0.1648, 0.1623, 0.0131], ["C", 0.3302, 0.4922, 0.0138], ["C", 0.4966, 0.8285, 0.0138], ["C", 0.4975, 0.3282, 0.0147], ["C", 0.6664, 0.6648, 0.0149], ["C", 0.8331, 0.9974, 0.0137], ["C", 0.6659, 0.1631, 0.0134], ["C", 0.8342, 0.4986, 0.015], ["C", 0.0005, 0.8313, 0.0134], ["C", 0.9987, 0.33, 0.0137], ["Si", 0.1668, 0.6663, 0.0563], ["Si", 0.3328, 0.9992, 0.0562], ["Si", 0.1663, 0.1659, 0.0561], ["Si", 0.3322, 0.4982, 0.0564], ["Si", 0.499, 0.8322, 0.0564], ["Si", 0.499, 0.332, 0.0568], ["Si", 0.6668, 0.6663, 0.0568], ["Si", 0.8337, 0.9997, 0.0564], ["Si", 0.6666, 0.1658, 0.0563], ["Si", 0.8336, 0.5001, 0.0569], ["Si", 0.0003, 0.8333, 0.0562], ["Si", 0.9998, 0.3327, 0.0564], ["C", 0.1667, 0.5, 0.0707], ["C", 0.3333, 0.8333, 0.0707], ["C", 0.1667, 1.0, 0.0707], ["C", 0.3333, 0.3333, 0.0707], ["C", 0.5, 0.6667, 0.0707], ["C", 0.5, 0.1667, 0.0707], ["C", 0.6667, 0.5, 0.0707], ["C", 0.8333, 0.8333, 0.0707], ["C", 0.6667, 1.0, 0.0707], ["C", 0.8333, 0.3333, 0.0707], ["C", 0.0, 0.6667, 0.0707], ["C", 0.0, 0.1667, 0.0707], ["Si", 0.1667, 0.5, 0.1133], ["Si", 0.3333, 0.8333, 0.1133], ["Si", 0.1667, 1.0, 0.1133], ["Si", 0.3333, 0.3333, 0.1133], ["Si", 0.5, 0.6667, 0.1133], ["Si", 0.5, 0.1667, 0.1133], ["Si", 0.6667, 0.5, 0.1133], ["Si", 0.8333, 0.8333, 0.1133], ["Si", 0.6667, 1.0, 0.1133], ["Si", 0.8333, 0.3333, 0.1133], ["Si", 0.0, 0.6667, 0.1133], ["Si", 0.0, 0.1667, 0.1133], ["C", 0.1667, 0.6667, 0.1275], ["C", 0.3333, 0.0, 0.1275], ["C", 0.1667, 0.1667, 0.1275], ["C", 0.3333, 0.5, 0.1275], ["C", 0.5, 0.8333, 0.1275], ["C", 0.5, 0.3333, 0.1275], ["C", 0.6667, 0.6667, 0.1275], ["C", 0.8333, 0.0, 0.1275], ["C", 0.6667, 0.1667, 0.1275], ["C", 0.8333, 0.5, 0.1275], ["C", 0.0, 0.8333, 0.1275], ["C", 0.0, 0.3333, 0.1275], ["Si", 0.1667, 0.6667, 0.1699], ["Si", 0.3333, 0.0, 0.1699], ["Si", 0.1667, 0.1667, 0.1699], ["Si", 0.3333, 0.5, 0.1699], ["Si", 0.5, 0.8333, 0.1699], ["Si", 0.5, 0.3333, 0.1699], ["Si", 0.6667, 0.6667, 0.1699], ["Si", 0.8333, 0.0, 0.1699], ["Si", 0.6667, 0.1667, 0.1699], ["Si", 0.8333, 0.5, 0.1699], ["Si", 0.0, 0.8333, 0.1699], ["Si", 0.0, 0.3333, 0.1699], ["C", 1.0, 0.5, 0.184], ["C", 0.1667, 0.8333, 0.184], ["C", 0.0, 0.0, 0.184], ["C", 0.1667, 0.3333, 0.184], ["C", 0.3333, 0.6667, 0.184], ["C", 0.3333, 0.1667, 0.184], ["C", 0.5, 0.5, 0.184], ["C", 0.6667, 0.8333, 0.184], ["C", 0.5, 1.0, 0.184], ["C", 0.6667, 0.3333, 0.184], ["C", 0.8333, 0.6667, 0.184], ["C", 0.8333, 0.1667, 0.184], ["Si", 1.0, 0.5, 0.2266], ["Si", 0.1667, 0.8333, 0.2266], ["Si", 0.0, 0.0, 0.2266], ["Si", 0.1667, 0.3333, 0.2266], ["Si", 0.3333, 0.6667, 0.2266], ["Si", 0.3333, 0.1667, 0.2266], ["Si", 0.5, 0.5, 0.2266], ["Si", 0.6667, 0.8333, 0.2266], ["Si", 0.5, 1.0, 0.2266], ["Si", 0.6667, 0.3333, 0.2266], ["Si", 0.8333, 0.6667, 0.2266], ["Si", 0.8333, 0.1667, 0.2266], ["C", 0.1667, 0.6667, 0.2408], ["C", 0.3333, 0.0, 0.2408], ["C", 0.1667, 0.1667, 0.2408], ["C", 0.3333, 0.5, 0.2408], ["C", 0.5, 0.8333, 0.2408], ["C", 0.5, 0.3333, 0.2408], ["C", 0.6667, 0.6667, 0.2408], ["C", 0.8333, 0.0, 0.2408], ["C", 0.6667, 0.1667, 0.2408], ["C", 0.8333, 0.5, 0.2408], ["C", 0.0, 0.8333, 0.2408], ["C", 0.0, 0.3333, 0.2408], ["H", 0.1667, 0.6667, 0.2648], ["H", 0.3333, 0.0, 0.2648], ["H", 0.1667, 0.1667, 0.2648], ["H", 0.3333, 0.5, 0.2648], ["H", 0.5, 0.8333, 0.2648], ["H", 0.5, 0.3333, 0.2648], ["H", 0.6667, 0.6667, 0.2648], ["H", 0.8333, 0.0, 0.2648], ["H", 0.6667, 0.1667, 0.2648], ["H", 0.8333, 0.5, 0.2648], ["H", 0.0, 0.8333, 0.2648], ["H", 0.0, 0.3333, 0.2648], ["O", 0.6425, 0.6995, 0.841], ["O", 0.5094, 0.4957, 0.9651], ["O", 0.8161, 0.4685, 0.9063], ["O", 0.3709, 0.1633, 0.8298], ["La", 0.2268, 0.5944, 0.8029], ["O", 0.1402, 0.1325, 0.9093], ["O", 0.8386, 0.1642, 0.9621], ["Hf", 0.1266, 0.4587, 0.6858], ["O", 0.1114, 0.9507, 0.8422], ["O", 0.671, 0.1768, 0.7138], ["La", 0.3598, 0.4392, 0.9293], ["O", 0.5151, 0.0089, 0.6529], ["O", 0.3109, 0.1029, 0.7712], ["O", 0.1589, 0.3381, 0.655], ["La", 0.805, 0.1386, 0.8042], ["O", 0.9959, 0.4097, 0.8212], ["O", 0.2553, 0.8051, 0.8372], ["Hf", 0.6822, 0.8564, 0.8771], ["O", 0.536, 0.9085, 0.8868], ["O", 0.6951, 0.2863, 0.7731], ["N", 0.0516, 0.8647, 0.7794], ["La", 0.6649, 0.5166, 0.8739], ["O", 0.8473, 0.2183, 0.9037], ["O", 0.7944, 0.9962, 0.8423], ["O", 0.9982, 0.4999, 0.9632], ["O", 0.3172, 0.5164, 0.7066], ["N", 0.6573, 0.3427, 0.6551], ["O", 0.8414, 0.9713, 0.9076], ["O", 0.9934, 0.8103, 0.9095], ["O", 0.2575, 0.7956, 0.7719], ["Hf", 0.6675, 0.5042, 0.6798], ["O", 0.3637, 0.0211, 0.708], ["O", 0.7264, 0.6996, 0.7802], ["O", 0.045, 0.8301, 0.713], ["O", 0.1174, 0.6227, 0.7105], ["Hf", 0.5251, 0.1599, 0.6803], ["O", 0.4919, 0.3246, 0.7052], ["O", 0.594, 0.6136, 0.7139], ["N", 0.8346, 0.6622, 0.6559], ["La", 0.8067, 0.05, 0.6889], ["Hf", 0.5302, 0.5679, 0.8037], ["La", 0.2274, 0.2302, 0.8603], ["La", 0.4796, 0.9762, 0.7464], ["O", 0.4345, 0.3441, 0.8863], ["La", 0.5006, 0.0658, 0.8565], ["O", 0.4852, 0.0403, 0.8023], ["O", 0.3313, 0.6406, 0.9626], ["O", 0.9687, 0.3183, 0.7137], ["Hf", 0.8398, 0.4649, 0.81], ["O", 0.1471, 0.311, 0.9613], ["N", 0.9573, 0.5265, 0.7693], ["O", 0.6553, 0.8323, 0.6543], ["Hf", 0.9596, 0.6188, 0.9354], ["O", 0.569, 0.849, 0.7127], ["O", 0.3358, 0.4762, 0.8251], ["O", 0.1998, 0.2199, 0.7292], ["O", 0.8827, 0.9508, 0.7342], ["Hf", 0.1298, 0.8162, 0.8741], ["O", 0.4959, 0.9927, 0.9622], ["La", 0.8844, 0.8462, 0.8186], ["O", 0.6725, 0.3461, 0.9653], ["O", 0.0073, 0.1052, 0.7928], ["Hf", 0.1805, 0.0019, 0.9333], ["O", 0.8256, 0.5215, 0.7098], ["O", 0.1631, 0.8235, 0.9607], ["O", 0.9948, 0.9932, 0.9604], ["Hf", 0.3966, 0.4031, 0.7294], ["Hf", 0.2414, 0.945, 0.8052], ["O", 0.018, 0.5174, 0.6542], ["La", 0.6635, 0.1998, 0.9331], ["N", 0.8396, 0.6689, 0.9617], ["Hf", 0.5006, 0.2478, 0.793], ["Hf", 0.9866, 0.1788, 0.9275], ["La", 0.3656, 0.8045, 0.9279], ["Hf", 0.0108, 0.687, 0.6793], ["O", 0.3262, 0.6572, 0.6548], ["O", 0.6769, 0.9596, 0.7695], ["O", 0.1587, 0.8419, 0.6532], ["La", 0.9748, 0.4176, 0.8757], ["O", 0.1262, 0.6529, 0.8999], ["O", 0.46, 0.6592, 0.7726], ["O", 0.3546, 0.1632, 0.6526], ["O", 0.8364, 0.1888, 0.6519], ["O", 0.5109, 0.5276, 0.6544], ["Hf", 0.6711, 0.7928, 0.748], ["Hf", 0.0709, 0.7229, 0.749], ["O", 0.9852, 0.0075, 0.6548], ["O", 0.9126, 0.6241, 0.8411], ["Hf", 0.0732, 0.048, 0.7581], ["O", 0.1319, 0.3542, 0.897], ["N", 0.6348, 0.6813, 0.9043], ["La", 0.1762, 0.0575, 0.6868], ["O", 0.6647, 0.8315, 0.9641], ["O", 0.628, 0.4445, 0.8163], ["Hf", 0.7877, 0.7979, 0.9367], ["O", 0.3229, 0.1526, 0.9618], ["Hf", 0.833, 0.3725, 0.7341], ["O", 0.7217, 0.276, 0.8387], ["O", 0.4589, 0.3968, 0.7713], ["N", 0.2966, 0.9712, 0.898], ["Hf", 0.4925, 0.6865, 0.6816]]}, "definitions": "The barrier for holes is the channel's valence edge less the insulator's, and that for electrons is the insulator's conduction edge less the channel's. By our own rule, the glass's valence edge passes over one filled level for every 20 anions, which in oxides usually puts it 0.2 to 0.7 eV under the highest, and with nitrogen can put it further. Its conduction edge passes over up to as many empty levels that are spread over fewer than ten atoms.", "run_times": ["r²SCAN and HSE06 on the channel's crystal (8 atoms): 8 s on 16 vCPUs (Intel Xeon).", "melt, quench and vibrations of the glass with PET-MAD, 6 runs (95 atoms): 2,082 to 2,188 s each on 4 vCPUs (AMD EPYC).", "r²SCAN relaxation of the glass in the DFT code, 6 runs (95 atoms): 188 to 1,425 s each on 16 vCPUs (AMD EPYC, Intel Xeon).", "levels of the glass in the DFT code, once with HSE06 and twice with dielectric-dependent PBE0, 6 runs (95 atoms): 432 to 1,003 s each on 16 vCPUs (AMD EPYC, Intel Xeon).", "melt and quench of the insulator on the channel with PET-MAD, 10 runs (269 atoms): 1,125 to 1,647 s each on 16 vCPUs (AMD EPYC).", "r²SCAN relaxation of the stack in the DFT code, 10 runs (365 atoms): 278 to 501 s each on 16 vCPUs (Intel Xeon)."]}